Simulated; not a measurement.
{"material": "amorphous Ti₃₆Hf₃₂Nb₃₂ oxide", "family": "optical oxide films and glasses", "design": {"base": "Ti", "second": "Nb", "second_percent": 32, "third": "Hf", "third_percent": 32, "fourth": null, "fourth_percent": 0}, "nominal_atomic_percent": {"Hf": 10.13, "Nb": 10.13, "O": 68.35, "Ti": 11.39}, "method": "The learned potential PET-MAD-S 1.6 cooled 6 melts of about 98 atoms (starting temperature 4100 to 4400 K) at 90 to 97 K/ps, with its pressure corrected to DFT's, to 45% of their starting temperature, and then to 300 K in a few ps. r²SCAN+rVV10 then relaxed each glass's atoms and volume at 0 K. Springs kept the hot anions from pairing. So fast a quench leaves more disorder than a real glass has, and the composition may really crystallise or unmix. VASP then calculated the cells in r²SCAN+rVV10 at one k-point, without spin. A cell counts as relaxed if no force is over 0.15 eV/Å. A learned potential proposes how the ions follow a strain or a field, and directions in which it slides are pinned. That can leave one cell's modulus a fifth too high. The moduli are Voigt's averages, an upper bound. Neighbours are counted within 1.32 times the cation's usual distance to its three nearest anions, and their means are over the cations. The mean bond length averages each kind of bond's median. The formation energy is from the elements' crystals and molecules, whose runs had their own cutoff and k-meshes, with no correction. The electrons' responses are plain r²SCAN's. The spectrum is of independent electrons on a finer mesh, with the empty bands raised by HSE06's shift. Tauc's line is fitted where α is 30,000 to 200,000 per cm, and no gap is given where it ends well below the cells' lowest transitions. The index is at 633 nm, from ε∞ in a finite field, with that spectrum's dispersion.", "check_against_measurements": {"summary": "Against measurements on dense films and bulk glasses of oxides and oxynitrides, this method's mean error, and its root-mean-square error in a change, were: density 1% low and 5% (45 cases); Young's modulus 18% low and 21% (29 cases); index 1% high and 3% (34 cases); dielectric constant κ 3% low and 37% (76 cases); Tauc gap 13% low and 23% (31 cases, and 1 with no value). Over amorphous materials of all sorts, they were 1% high and 2% for 50 bond lengths, and 1% high and 13% for 53 coordination numbers. No formation energy or thermal conductivity was compared.", "properties": {"density": {"bar": "met", "least_change_taken_as_resolved": "12%"}, "Young's modulus": {"bar": "missed, with an error in a change of 21% (23% among films), against a bar of 11% and 64% for predicting no change", "least_change_taken_as_resolved": "26%"}, "refractive index": {"bar": "missed, with an error in a change of 4.1% among films, against a bar of 3.5% and 19% for predicting no change", "least_change_taken_as_resolved": "7%"}, "dielectric constant κ": {"bar": "missed, with an error in a change of 37% (45% among films), against a bar of 15% and 90% for predicting no change", "least_change_taken_as_resolved": "57%"}, "Tauc gap": {"bar": "missed, with an error in a change of 23%, against a bar of 9% and 39% for predicting no change", "least_change_taken_as_resolved": "26%"}, "mean bond length": {"bar": "missed, with an error in a change of 2.7% among films, against a bar of 2% and 22% for predicting no change", "least_change_taken_as_resolved": "4%"}, "mean coordination number": {"bar": "missed, with an error in a change of 13% (15% among films), against a bar of 10% and 69% for predicting no change", "least_change_taken_as_resolved": "17%"}}}, "density_g_per_cm3": {"mean": 5.707, "standard_error": 0.109, "cells": 6}, "youngs_modulus_gpa": {"mean": 102.893, "standard_error": 5.467, "cells": 5}, "refractive_index": {"mean": 2.195, "standard_error": 0.037, "cells": 4}, "static_dielectric_constant": {"mean": 22.824, "standard_error": 2.184, "cells": 4}, "tauc_gap_ev": {"mean": 4.271, "standard_error": 0.042, "cells": 4}, "mean_coordination": {"mean": 5.824, "standard_error": 0.069, "cells": 6}, "mean_bond_length_angstrom": {"mean": 2.009, "standard_error": 0.006, "cells": 6}, "formation_energy_ev_per_atom": {"mean": -3.263, "standard_error": 0.006, "cells": 6}, "reuss_lower_bound_on_youngs_modulus_gpa": 77.809, "neighbours": {"Hf": {"O": {"number": 6.417, "median_distance_angstrom": 2.109}}, "Nb": {"O": {"number": 5.75, "median_distance_angstrom": 1.979}}, "O": {"Hf": {"number": 0.953, "median_distance_angstrom": 2.109}, "Nb": {"number": 0.854, "median_distance_angstrom": 1.979}, "Ti": {"number": 0.889, "median_distance_angstrom": 1.929}}, "Ti": {"O": {"number": 5.358, "median_distance_angstrom": 1.929}}}, "spectrum": {"note": "Near and below the gap it includes the defect states that so fast a quench leaves.", "photon_energy_ev": [3.3, 3.8, 4.3, 4.8, 5.3, 5.8, 6.3, 6.8, 7.3], "epsilon_2": [0.0, 0.0, 0.04, 1.012, 3.184, 4.841, 5.326, 5.245, 5.014]}, "notes_on_the_results": {"remarks": ["Cell 2 gave no elastic constants. They came out unstable, which this method's noise can cause.", "HSE06's highest filled and lowest empty levels at Γ, which may be a defect's, lie 4.20, 4.33, 4.47, 4.14 eV apart in the cells. It puts the six levels on each side of the gap 1.16 eV further apart, on average, than r²SCAN does.", "Tauc's line is fitted to the cells' mean r²SCAN spectrum of independent electrons, raised by that much, where α is 30,000 to 200,000 cm⁻¹. α first reaches 10,000 cm⁻¹ at 4.45 eV and 100,000 cm⁻¹ at 4.85 eV.", "The cells' own indices are 2.261, 2.119, 2.143, 2.254, and those cells' mean density is 5.627 g/cm³."]}, "run_times": ["melt and quench on the learned potential PET-MAD-S 1.6 (with VASP's single points, to correct its pressure), 6 runs (98 to 101 atoms): 7,208 to 10,035 s each on 4 vCPUs (AMD EPYC).", "r²SCAN+rVV10 relaxation in VASP, 6 runs (98 to 101 atoms): 419 to 1,645 s each on 16 vCPUs (AMD EPYC, Intel Xeon).", "r²SCAN response to a field in VASP, 4 runs (98 to 101 atoms): 1,884 to 4,020 s each on 16 vCPUs (AMD EPYC).", "r²SCAN+rVV10 force constants in VASP, 4 runs (98 to 101 atoms): 965 to 1,736 s each on 16 vCPUs (AMD EPYC).", "r²SCAN+rVV10 elastic constants in VASP, 5 runs (98 to 101 atoms): 1,101 to 1,565 s each on 16 vCPUs (AMD EPYC).", "HSE06 levels in VASP, 4 runs (98 to 101 atoms): 274 to 378 s each on 16 vCPUs (AMD EPYC).", "r²SCAN optical spectrum in VASP, 4 runs (98 to 101 atoms): 695 to 952 s each on 16 vCPUs (AMD EPYC, Intel Xeon).", "r²SCAN+rVV10 elastic constants in VASP, with no result: 2,477 s on 16 vCPUs (AMD EPYC)."]}